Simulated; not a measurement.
{"formula": "Zr2Sn3", "space_group": "C2/m", "property": "Mössbauer parameters", "of": {"nucleus": "119Sn"}, "method": {"name": "r²SCAN", "program": "dft", "known_error": "In our tests its isomer shifts missed 27 measured ones by 0.12 mm/s on average, and its splittings were typically a quarter off, and too large for tin(II)."}, "notes": ["The parameters are for atoms at rest. Velocities are for the γ ray of 23.87 keV. The splitting has the sign of eQVzz, for the excited level's tabulated quadrupole moment Q of −132 mb (Stone, IAEA, INDC(NDS)-0833, 2021). A site's number counts its element's sites in the structure's order.", "The isomer shift is against CaSnO₃ or SnO₂, from the density at the nucleus by a straight line that is fitted to the measured shifts of 27 sites. How well it ranks similar crystals hasn't been tested.", "Spin–orbit coupling is left out, which can move the gradients at and beside Sn. In our tests it moved some heavy elements' by next to nothing, and Bi's in Bi₂Se₃ by over half."], "structure": {"cell": {"a": 10.481, "b": 4.164, "c": 7.056, "beta": 131.51}, "sites": [["Zr", "4i", 0.4238, 0, 0.6486], ["Sn", "2a", 0, 0, 0], ["Sn", "4i", 0.1859, 0, 0.7564]], "relaxed_in": "r²SCAN", "starting_structure": "a calculated one from the Alexandria database"}, "values": {"sites": {"Sn1": {"isomer_shift_mm_per_s": 2.27, "quadrupole_splitting_mm_per_s": -2.88, "Vzz_1e21_V_per_m2": 34.7, "asymmetry": 0.0, "Vzz_axis": "at 85° to its shortest bond (to Zr)"}, "Sn2": {"isomer_shift_mm_per_s": 1.93, "quadrupole_splitting_mm_per_s": -1.0, "Vzz_1e21_V_per_m2": 12.0, "asymmetry": 0.18, "Vzz_axis": "along its bonds to Sn and Zr"}}, "mean_isomer_shift_mm_per_s": 2.04}, "ground_state": {"method": "r²SCAN", "program": "dft", "energy_above_hull_meV_per_atom": 99, "magnetic_order": "none"}, "notes_on_the_results": {"notes": ["By Löwdin's projections, Sn1's valence shell holds 1.44 s and 2.62 p electrons, of which the p orbital along the axis of Vzz holds 0.63 electrons, and the two across it 1.00 each on average; Sn2's valence shell holds 1.40 s and 2.80 p electrons, of which the p orbital along the axis of Vzz holds 0.84 electrons, and the two across it 0.98 each on average. These counts move charge from anions to cations, so they compare only between sites with like neighbours, and to about 0.03 electron. In our tests such counts followed large changes of a gradient, but not always those of about 10%. In a few test crystals an s electron was worth about +3.6 mm/s of shift, and a p electron −0.4.", "The remaining notes are on the crystal's structure and ground state.", "Another structure of this formula, one built by analogy with a form of Ti₂Sn₃, in space group Cmce, lies 43 meV per atom below the crystal."]}, "run_times": {"this_property": ["r²SCAN single point with electric field gradients, 2 runs (5 atoms): 9 s (1,728 k-points) and 31 s (3,456 k-points) on 16 vCPUs (Intel Xeon).", "r²SCAN single point (5 atoms, 768 k-points): 29 s on 4 vCPUs (Intel Xeon).", "Together these used 13 vCPU-minutes."]}}